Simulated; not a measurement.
{"formula": "YCo", "space_group": "R-3m", "property": "magnetic moments under pressure", "method": {"name": "r²SCAN+rVV10, from cells of slightly less and more volume with the shape and atoms relaxed, at 0 K", "program": "dft", "known_error": "In our tests of r²SCAN on three strongly magnetic metals, the net moment's fall with pressure was within 12% of the measured one in two of them, but three times too small in YFe₂, and in 29 crystals whose d ln m/d ln V was 1 or more, another meta-GGA found no magnetic order in half, and typically differed by a factor of two in the rest."}, "notes": ["Its molecules, chains or layers are only weakly bound to one another, so the modulus, and any slope per GPa, is rough.", "The remaining notes are on the crystal's structure and ground state.", "r²SCAN+rVV10 can give a metal moments that are too large, or that the real one lacks, and can choose the wrong order."], "values": {"log_moment_slope_with_log_volume": 0.62, "hydrostatic_bulk_modulus_GPa": 61.0}, "structure": {"cell": {"a": 3.89, "c": 20.66}, "sites": [["Y", "6c", 0, 0, 0.091], ["Co", "6c", 0, 0, 0.3309]], "relaxed_in": "r²SCAN+rVV10", "starting_structure": "a calculated one from the Open Quantum Materials Database"}, "ground_state": {"method": "r²SCAN+rVV10", "program": "dft", "energy_above_hull_meV_per_atom": 0, "magnetic_order": "antiferromagnetic"}, "notes_on_the_results": {"notes": ["With 2% less and more volume (steps of 0.02 in ln V), and the shape and atoms relaxed, in the same magnetic order, the pressure changes by +1.27 and −1.17 GPa, which is a bulk modulus of 61.0 GPa. Each 1% of volume changes a by 0.27% and c by 0.46%.", "The integral of the spin density's size, which is 1.13 μB per atom, changes by −1.28% when squeezed and by +1.22% when stretched, so d ln m/d ln V is 0.62."]}, "run_times": {"this_property": ["r²SCAN+rVV10 relaxation in a fixed cell, 5 runs (8 atoms, 675 k-points, spin-polarised): from 9 s (2 steps) to 51 s (4 steps) on 16 vCPUs, summing to 1.8 min."]}}